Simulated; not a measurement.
{"formula": "NiPt5Se12", "space_group": "C2/m", "property": "Bader charges", "method": {"name": "r²SCAN+rVV10, with Bader's analysis of the density", "program": "our DFT code", "known_error": "In our tests on over 100 crystals, our DFT code's and VASP's mean charges of an element differed by 0.01 e in the median, and by about 0.3 e at most, in perchlorates, where our DFT code's match a calculation with all the electrons."}, "notes": ["Sites are numbered by element in the order of the structure's list, and are given only where an element's atoms differ by 0.05 e or more.", "A Bader charge is not an oxidation state: in a salt it's usually smaller, and in an alloy it also counts how the atoms share the space.", "Our own script averages the atoms' charges, and gives any maximum of the density on a bond between two like atoms of a non-metal or metalloid to those atoms.", "Electrons between the atoms, as in an electride, count as an atom's unless the density has a maximum there.", "The values leave out spin–orbit coupling."], "caution": "The crystal's structure or ground state is in some doubt; see the notes after the results.", "structure": {"cell": {"a": 6.367, "b": 11.029, "c": 11.198, "beta": 100.89}, "sites": [["Ni", "2a", 0, 0, 0], ["Pt", "2d", 0, 0.5, 0.5], ["Pt", "4g", 0, 0.3334, 0], ["Pt", "4h", 0, 0.1667, 0.5], ["Se", "4i", 0.1266, 0, 0.3797], ["Se", "4i", 0.2828, 0, 0.8841], ["Se", "8j", 0.1993, 0.1607, 0.116], ["Se", "8j", 0.1265, 0.3334, 0.3788]], "relaxed_in": "r²SCAN+rVV10", "starting_structure": "a calculated one from the Alexandria database"}, "values": {"mean_charges_e": {"Ni": 0.52, "Pt": 0.17, "Se": -0.11}, "charges_of_unlike_sites_e": {"Se1": -0.08, "Se2": -0.15, "Se3": -0.15, "Se4": -0.09}, "mean_basin_volumes_Å3": {"Ni": 10.6, "Pt": 17.6, "Se": 23.9}}, "ground_state": {"method": "r²SCAN+rVV10", "program": "our DFT code", "energy_above_hull_meV_per_atom": 13, "magnetic_order": "none"}, "notes_on_the_results": {"notes": ["The remaining notes are on the crystal's structure and ground state.", "The ground state's bands, in r²SCAN+rVV10, touch or overlap only slightly, and that functional can close a real gap."]}, "run_times": {"this_property": ["Our DFT code, r²SCAN+rVV10 single point with Bader charges (18 atoms, 320 k-points): 52 s on 16 vCPUs (AMD EPYC)."]}}